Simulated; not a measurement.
{"formula": "U3Np2PuN6", "space_group": "C2/m", "property": "magnetic ground state among collinear orders", "method": {"name": "r²SCAN", "program": "dft", "known_error": "On compounds of Ce, Yb and the actinides in our tests, it told rightly whether a magnet has a net moment or is an antiferromagnet in 29 of 41, and gave moments to 30 of 43 that have no magnetic order."}, "notes": ["The moments are spins alone, and a site's is that within a sphere whose radius is about 0.4 of its atom's shortest bond.", "A label such as U1 counts that element's sites, in the structure's order.", "The values with spin–orbit coupling rest on a further run, with no atom moved and the spins started along c. All the others leave it out. A small change in an actinide's spin doesn't show that the coupling matters little.", "A partly filled 5f shell has several states in r²SCAN, and a calculation can end in one that is up to 0.1 eV per atom above the lowest, with another gap and another ranking of the magnetic orders. In our tests, r²SCAN's volumes for metals with moments on uranium, plutonium or americium ran from 6% too small to 15% too large. In our tests against measurement, r²SCAN bound U₂N₃ too strongly, by 0.12 to 0.15 eV per atom, though it had UN's formation energy right.", "The fillings of the 5f orbitals in these states weren't compared, so some of the difference between them may not be a coupling of the spins.", "r²SCAN can give a metal moments that are too large, or that the real one lacks, and can choose the wrong order."], "caution": "Some of these results are doubtful; see the notes after them.", "values": {"magnetic_order": "antiferromagnetic", "kind_of_order_is_decided_in_this_method": false, "net_moment_μB_per_formula_unit": 0.0, "site_moments_μB": {"U1": [1.36, -1.36], "U2": [1.14, -1.14], "Np": [2.96, -2.96], "Pu": [4.34, -4.34]}, "with_spin_orbit": {"sizes_of_spin_moments_μB": {"U": {"from": 0.89, "to": 1.06}, "Np": 2.73, "Pu": 4.09}}, "without_it_on_the_same_k_points": {"sizes_of_spin_moments_μB": {"U": {"from": 1.13, "to": 1.35}, "Np": 2.95, "Pu": 4.34}}, "list_of_orders": [{"order": "spins opposed in none of the Np–Np pairs at 3.45 Å, none of the Np–Pu pairs at 3.46 Å, none at 3.49 Å, none of the Np–Np pairs at 3.50 Å, all of the Pu–U1 pairs at 3.52 Å, all at 4.94 Å, all of the Np–U2 pairs at 4.94 Å and all of the Np–U1 pairs at 4.95 Å", "energy_meV_per_magnetic_atom": -18.3}, {"order": "spins opposed in none of the Np–Np pairs at 3.45 Å, none of the Np–Pu pairs at 3.46 Å, none at 3.49 Å, none of the Np–Np pairs at 3.50 Å, half of the Pu–U1 pairs at 3.52 Å, half at 4.94 Å, half of the Np–U2 pairs at 4.94 Å and half of the Np–U1 pairs at 4.95 Å (1.5 μB on U)", "energy_meV_per_magnetic_atom": -14.1}, {"order": "spins opposed in all of the Np–Np pairs at 3.45 Å, half of the Np–Pu pairs at 3.46 Å, half at 3.49 Å, all of the Np–Np pairs at 3.50 Å, all of the Pu–U1 pairs at 3.52 Å, all at 4.94 Å, half of the Np–U2 pairs at 4.94 Å and half of the Np–U1 pairs at 4.95 Å", "energy_meV_per_magnetic_atom": -1.2}, {"order": "parallel spins (1.6 μB on U)", "energy_meV_per_magnetic_atom": 0}, {"order": "the ground state's order (spins opposed in half of the Np–Np pairs at 3.45 Å, half of the Np–Pu pairs at 3.46 Å, all at 3.49 Å, all of the Np–Np pairs at 3.50 Å, none of the Pu–U1 pairs at 3.52 Å, all at 4.94 Å, all of the Np–U2 pairs at 4.94 Å and all of the Np–U1 pairs at 4.95 Å)", "energy_meV_per_magnetic_atom": 1.2}, {"order": "Np opposed to Pu (spins opposed in none of the Np–Np pairs at 3.45 Å, all of the Np–Pu pairs at 3.46 Å, all at 3.49 Å, none of the Np–Np pairs at 3.50 Å, all of the Pu–U1 pairs at 3.52 Å, all at 4.94 Å, none of the Np–U2 pairs at 4.94 Å and none of the Np–U1 pairs at 4.95 Å)", "energy_meV_per_magnetic_atom": 4.5}, {"order": "Np opposed to Pu (spins opposed in none of the Np–Np pairs at 3.45 Å, all of the Np–Pu pairs at 3.46 Å, all at 3.49 Å, none of the Np–Np pairs at 3.50 Å, none of the Pu–U1 pairs at 3.52 Å, none at 4.94 Å, all of the Np–U2 pairs at 4.94 Å and all of the Np–U1 pairs at 4.95 Å)", "energy_meV_per_magnetic_atom": 30}, {"order": "Np opposed to Pu (spins opposed in none of the Np–Np pairs at 3.45 Å, all of the Np–Pu pairs at 3.46 Å, all at 3.49 Å, none of the Np–Np pairs at 3.50 Å, none of the Pu–U1 pairs at 3.52 Å, none at 4.94 Å, none of the Np–U2 pairs at 4.94 Å and all of the Np–U1 pairs at 4.95 Å)", "energy_meV_per_magnetic_atom": 35}, {"order": "Np opposed to Pu (spins opposed in none of the Np–Np pairs at 3.45 Å, all of the Np–Pu pairs at 3.46 Å, all at 3.49 Å, none of the Np–Np pairs at 3.50 Å, all of the Pu–U1 pairs at 3.52 Å, all at 4.94 Å, all of the Np–U2 pairs at 4.94 Å and none of the Np–U1 pairs at 4.95 Å)", "energy_meV_per_magnetic_atom": 36}, {"order": "Np opposed to Pu (spins opposed in none of the Np–Np pairs at 3.45 Å, all of the Np–Pu pairs at 3.46 Å, all at 3.49 Å, none of the Np–Np pairs at 3.50 Å, none of the Pu–U1 pairs at 3.52 Å, none at 4.94 Å, half of the Np–U2 pairs at 4.94 Å and all of the Np–U1 pairs at 4.95 Å)", "energy_meV_per_magnetic_atom": 41}]}, "structure": {"cell": {"a": 6.029, "b": 10.524, "c": 5.994, "beta": 110.02}, "sites": [["U", "2a", 0, 0, 0], ["U", "4g", 0, 0.3338, 0], ["Np", "4h", 0, 0.1664, 0.5], ["Pu", "2d", 0, 0.5, 0.5], ["N", "4i", 0.2554, 0, 0.767], ["N", "8j", 0.2448, 0.1697, 0.2338]], "relaxed_in": "r²SCAN", "starting_structure": "a calculated one from the Alexandria database"}, "ground_state": {"method": "r²SCAN", "program": "dft", "energy_above_hull_meV_per_atom": 6}, "notes_on_the_results": {"notes": ["By their coarse meshes of k-points, the list's energies can be several meV off.", "The moments on uranium, neptunium and plutonium are the spins alone, without the orbital moment, which opposes the spin and is usually as large or larger. The real moments on uranium, neptunium and plutonium, and their order, may be quite different, and in many such metals they vanish. With five 5f electrons plutonium's real moment is about 1 μB at most, and with six it is zero, so a larger spin here doesn't mean a larger real moment.", "The magnetic order is undecided, since the lowest states are too close to rank with confidence. One of them has a net moment of 6.5 μB per formula unit, and the values are for another. Spins are parallel out to 3.45 Å, and opposed in half of the Pu–U2 pairs at 3.47 Å and in half of the Np–U1 pairs at 3.47 Å. The spins form alternating (1 1 −1) layers, 1.5 Å apart. The pairs that N bridges at over 140° are Np–N–U at 4.92 Å (176°), all opposed; and Pu–N–U at 4.92 Å (176 to 177°), all opposed.", "This is the lowest state found from 45 collinear starts. The list's distances and energies, per U or Np or Pu atom, are from rougher runs with fewer k-points, on the structure relaxed from parallel spins. With the two compared states relaxed and with the full k-points, this state lies 25 meV per U or Np or Pu atom below parallel spins. The order that is lowest in the list ends 1.2 meV per U or Np or Pu atom above this one. Started afresh on this state's own structure, with no atom moved, parallel spins lie 33 meV per U or Np or Pu atom above it. The list leaves out further states, from −0.9 up.", "In its magnetic order, a distortion strains the crystal by up to 0.8% and shifts atoms by up to 0.01 Å, which is averaged out in the structure that is given.", "DFT can miss strong correlation in the 5f bands of uranium, neptunium and plutonium, so the real states at the Fermi level may be quite different.", "Spin–orbit coupling takes the ground state's density of states at the Fermi level from 0.56 to 0.91 per eV per atom. So large a change may come from a sharp peak, and is then unreliable. The coupling's change in the states at the Fermi level is only rough, above all near a band's edge, since its tetrahedra aren't corrected for the bands' curvature."]}}